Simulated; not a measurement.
{"formula": "Sr2Ti2O5", "space_group": "Pbam", "property": "plasma frequency and Fermi velocity", "method": {"name": "r²SCAN+U (U = 1.4 eV on Ti)", "program": "The DFT code and BoltzTraP2 26.3.1", "known_error": "In our tests on 28 metals, its plasma frequencies missed the measured ones by 13% in the median and were mostly too high, most of all in the magnets Fe and FeSn, at 1.7 and 2.6 times the measured."}, "notes": ["These figures depend on the U, and this method can leave a real Mott insulator metallic.", "These are the figures of the magnetic order that is given, and can change much with that order.", "The remaining notes are on the crystal's structure and ground state.", "r²SCAN+U can choose the wrong magnetic order, or give one to a crystal that really has none.", "A U can give moments to a compound with one d electron that really has none, as it does the metal SrVO₃, and VO₂, whose ions really pair."], "caution": "Some of these results are doubtful; see the notes after them.", "structure": {"cell": {"a": 5.559, "b": 11.06, "c": 3.873}, "sites": [["Sr", "4g", 0.2227, 0.1302, 0], ["Ti", "4h", 0.2352, 0.377, 0.5], ["O", "2b", 0, 0, 0.5], ["O", "4g", 0.202, 0.3939, 0], ["O", "4h", 0.0411, 0.742, 0.5]], "relaxed_in": "r²SCAN+U (U = 1.4 eV on Ti)", "starting_structure": "a calculated one from the Open Quantum Materials Database"}, "values": {"plasma_frequency_eV": null, "rms_fermi_velocity_1e5_m_per_s": null, "resistivity_times_mean_free_path_1e-16_ohm_m2": null}, "ground_state": {"method": "r²SCAN+U", "program": "dft", "energy_above_hull_meV_per_atom": 71, "magnetic_order": "antiferromagnetic"}, "notes_on_the_results": {"notes": ["The sums over the Fermi surface are at 300 K, without spin–orbit coupling. The plasma frequency is Drude's, unscreened. All electrons are taken to have one mean free path λ, which isn't calculated. Correlations that make electrons heavier are left out. The figures below failed a check, so they are only a guide, and aren't given as values.", "The plasma frequency is 0.53 eV along a, 0.48 along b and 0.03 along c, with a root mean square of 0.41. The root-mean-square velocity is 2.92 × 10⁵ m/s. On their own k-mesh, these sums have 0.010 states per eV and atom at the Fermi level.", "The resistivity times λ is 536 × 10⁻¹⁶ Ω m² along a, 623 along b and over 100000 along c, with a harmonic mean of 863. A product of over 999 isn't given as a value, since it is only rough, and the k-mesh's noise can make it far too low.", "With under 0.02 states per eV and atom at the Fermi level the sums are unsure, since the k-meshes may miss or misjudge such small pockets of carriers. The valence and conduction bands overlap by next to nothing, if at all, so the number of carriers depends strongly on the temperature.", "A plasma frequency under 0.2 eV may be mostly the k-mesh's noise.", "A check of the slopes at some points suggests that the interpolation makes the plasma frequency about 4% too low.", "The remaining notes are on the crystal's structure and ground state.", "Another structure of this formula, one from the Materials Project in space group Cm, lies 8 meV per atom below the crystal.", "The lowest calculated mixture of competing phases rests on the fitted energy of Ti, with which that metal's compounds are usually off by 0.1 eV for each of its atoms, and seldom by over 0.3. Alloys and other metal-rich compounds of Ti are left out in r²SCAN+U, and one of them might lower the mixture.", "The crystal comes out as a metal with its U, which suits insulators: a U favours moments, and an order of charges or orbitals that would open a gap can be missed."]}, "run_times": {"this_property": ["r²SCAN+U single point with band energies, 31 runs (36 atoms, 210 k-points, spin-polarised): from 59 s (bands at 36 k-points) to 6.7 min (bands at 720 k-points) on 16 vCPUs, summing to 2.0 h.", "BoltzTraP2, band interpolation and Boltzmann transport, 5 runs (36 atoms, 12 bands): from 3 s (36 irreducible k-points) to 13 s (1,395 irreducible k-points) on 4 vCPUs (AMD EPYC), summing to 26 s.", "BoltzTraP2, band interpolation and Boltzmann transport, 2 runs (36 atoms, 12 bands): 47 s (3,717 irreducible k-points) and 7.0 min (10,080 irreducible k-points) on 32 vCPUs.", "Together these used 36 vCPU-hours."]}}